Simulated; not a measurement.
{"formula": "Y4GeTe2Se", "space_group": "P2/m", "property": "relaxed structure and formation energy", "method": {"name": "r²SCAN+rVV10", "program": "dft", "known_error": "On compounds with a large volume per atom in our tests, it missed measured formation enthalpies by 0.06 eV per atom and volumes by 1.7% on average. Its competing phases and elements may have used any of our builds. Put on one zero, their energies agreed within 0.13 meV per atom in nine of ten, but about one magnetic run in fifty ended in another state."}, "notes": ["A learned potential took the relaxation's first steps, and DFT finished it. No distortion of lower symmetry was looked for, except any that an order of spins or orbitals brings, so the crystal may be unstable against one.", "The values with spin–orbit coupling rest on a further run, with no atom moved. All the others leave it out.", "The hull is built from a list of measured and predicted phases of these elements, in the same method. Most of those were relaxed by a learned potential and then loosely by DFT, which in a few left the potential's cell as it was.", "In our tests the cohesive energies of 22 transition metals missed by 0.4 eV per atom on average, and a compound carries its elements' errors in proportion.", "The states at the Fermi level are averaged over about 0.1 eV.", "A label such as Y1 counts that element's sites, in the structure's order.", "The formation energy is relative to hcp Y (ferromagnetic in r²SCAN+rVV10, unlike the real metal; the moments lower that metal by about 40 meV per Y atom), diamond Ge, trigonal Te and trigonal Se.", "Our list of phases has no other structure of this formula, so none was compared."], "values": {"formation_energy_eV_per_atom": -1.668, "energy_above_hull_meV_per_atom": 0, "cohesive_energy_eV_per_atom": 5.31, "band_gap_eV": 0.0, "states_at_fermi_level_per_eV_per_atom": 0.35, "unenhanced_sommerfeld_coefficient_mJ_per_K2_per_mol_of_atoms": 0.82, "density_g_per_cm3": 5.91, "volume_Å3_per_atom": 26.79, "magnetic_order": "none", "formation_energy_with_spin_orbit_eV_per_atom": -1.663, "band_gap_with_spin_orbit_eV": 0.0, "states_at_fermi_level_with_spin_orbit_per_eV_per_atom": 0.35, "dimensions_of_bonding": 3, "is_polar": false, "nearest_neighbours_Å": {"Y–Ge": 2.83, "Y–Se": 2.9, "Y–Te": 3.08}, "neighbours": {"Y1": "1 Ge at 2.83 Å, 2 Se at 2.90 Å and 3 Te (2 at 3.10 and 1 at 3.17 Å)", "Y2": "2 Ge at 2.85 Å, 1 Se at 2.92 Å and 3 Te (1 at 3.08 and 2 at 3.14 Å)", "Ge": "6 Y (2 at 2.83 and 4 at 2.85 Å) [octahedron, angles 85 to 95°]", "Te1": "6 Y (2 at 3.08 and 4 at 3.10 Å)", "Te2": "6 Y (4 at 3.14 and 2 at 3.17 Å)", "Se": "6 Y (4 at 2.90 and 2 at 2.92 Å)"}, "shortest_distances_of_other_pairs_Å": {"Y–Y": 3.86}, "lowest_mixture_of_other_formulas": [{"formula": "Y3GeTe2", "space_group": "C2/m", "share_of_atoms": 0.577, "formation_energy_eV_per_atom": -1.526, "structure_is_by_analogy": true}, {"formula": "Y2TeSe", "space_group": "P6_3/mmc", "share_of_atoms": 0.231, "formation_energy_eV_per_atom": -1.85, "structure_is_by_analogy": true}, {"formula": "Y10Ge3Se7", "space_group": "C2/m", "share_of_atoms": 0.192, "formation_energy_eV_per_atom": -1.87, "structure_is_by_analogy": true}], "energy_above_that_mixture_meV_per_atom": -1}, "structure": {"cell": {"a": 7.258, "b": 4.197, "c": 7.444, "beta": 109.07}, "sites": [["Y", "2m", 0.2516, 0, 0.7796], ["Y", "2n", 0.2326, 0.5, 0.2197], ["Ge", "1a", 0, 0, 0], ["Te", "1f", 0, 0.5, 0.5], ["Te", "1g", 0.5, 0, 0.5], ["Se", "1e", 0.5, 0.5, 0]], "relaxed_in": "r²SCAN+rVV10", "before_relaxation": {"source": "a calculated one from the Alexandria database", "space_group": "P2/m", "cell": {"a": 7.296, "b": 4.225, "c": 7.497, "beta": 109.1}, "sites": [["Y", "2m", 0.2523, 0, 0.7805], ["Y", "2n", 0.2328, 0.5, 0.2196], ["Ge", "1a", 0, 0, 0], ["Te", "1f", 0, 0.5, 0.5], ["Te", "1g", 0.5, 0, 0.5], ["Se", "1e", 0.5, 0.5, 0]]}}, "notes_on_the_results": {"notes": ["Through its 3 Te and 2 Se, Y1 shares edges with 8 Y, and corners with 9 Y (Y–Se/Te–Y 83 to 180°). Through its 3 Te and 1 Se, Y2 shares edges with 5 Y, and corners with 10 Y (Y–Se/Te–Y 83 to 180°). That count leaves out Ge.", "The relaxed crystal is itself among the listed phases, one from Alexandria.", "No lower state came from starting with parallel spins."]}, "run_times": {"relaxation_and_ground_state": ["The learned potential PET-MAD, first guess at the structure, which DFT may not use (8 atoms): 14 s on 4 vCPUs (Intel Xeon).", "r²SCAN+rVV10 single point, 2 runs (8 atoms): 11 s (144 k-points, light settings) and 17 s (48 k-points, spin-polarised) on 4 vCPUs (AMD EPYC).", "r²SCAN+rVV10 single point, 3 runs (8 atoms): from 9 s (144 k-points, spin-polarised, light settings) to 11 s (420 k-points) on 16 vCPUs (AMD EPYC), summing to 29 s.", "r²SCAN+rVV10 relaxation, 2 runs (8 atoms): 12 s (168 k-points, 5 steps) and 19 s (420 k-points, 4 steps) on 16 vCPUs (AMD EPYC).", "r²SCAN+rVV10 single point with band energies (8 atoms, 240 k-points, bands at 299 k-points): 16 s on 16 vCPUs (AMD EPYC).", "r²SCAN+rVV10 single point with density of states (8 atoms, 96 k-points, 768-point k-mesh for the density of states): 8 s on 16 vCPUs (AMD EPYC).", "r²SCAN+rVV10+SOC single point with density of states (8 atoms, 96 k-points, 768-point k-mesh for the density of states): 41 s on 16 vCPUs (AMD EPYC).", "Together these used 36 vCPU-minutes."]}}